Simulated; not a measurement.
{"film": "amorphous In–Zn oxide (In:Zn = 1:1)", "defect": "one Cl in place of an O", "series": "Cl atoms in place of O in amorphous In–Zn oxide (In:Zn = 1:1), from site to site", "method": "Plane-wave PAW DFT in our DFT code, at the one k-point (¼, ¼, ¼) and at the film's own fixed lattice. r²SCAN found the structures, with the middle of a smooth cutoff at 330 eV in the searches and then at 540 eV. HSE06, DD-PBE0 and HISS are single points at those structures, at 510 eV. DD-PBE0 has 1/ε∞ = 0.248 of exact exchange, by the film's calculated ε∞, and HISS is a double range-separated hybrid. An even number of electrons was relaxed without spin, and then tested for a lower magnetic state in r²SCAN, but not in the hybrids. \"HSE06, relaxed\" is no single point, but has each structure converged again in HSE06. At each charge DFT relaxed starting structures about the site. Where a first round of those gave a form of the wanted sort, with an even number of electrons, a learned potential proposed more. The lowest form of that sort was taken, which needn't be the lowest in the cell. Where hops were searched, it then settled, step by step, into any lower minimum that it reaches with its charge kept, either over less than 0.2 eV or, if that minimum is no hop away, by a way no higher than its lowest hop. The film wasn't annealed about it. At +1 it's the ion Cl⁻ at the chosen O's site, or within 2.5 Å of it. At −1, r²SCAN searched for a form that traps two further electrons on metals, of which one lies within 4.2 Å of that site or of the ion. Where there is none, or the level (+1/−1) lies over the conduction edge, it's a shallow donor as far as this search shows, and any such trap is at most metastable. Its starts had the ion at or beside its site, so that form and level are for an ion that has had no time to diffuse away. Parting into a neutral vacancy and a distant ion is often lower, and is estimated apart, where both were calculated. That adds the vacancy's formation energy to that of the added ion that is its cell's lowest in r²SCAN, with no interaction or barrier. Charge 0 wasn't searched, since all three traps of one electron that we tested gave it to the band in a larger cell. A formation energy has the Fermi level at the same method's conduction edge, counts Cl from ½Cl₂ and O from ½O₂ at rest, and has Kumagai and Oba's correction for a charge's images. A level (q/q′) is the Fermi level at which those charges' lowest forms tie. Unless they say otherwise, levels are counted from the same method's conduction edge in the perfect cell, with its atoms at rest, so a positive one is in the band. The valence edge is that cell's highest filled level, and a level under it means that the holes would rather be in the band. Two charges' forms may lie at different places, and what is calculated from both then includes the energy of that move. The edges are from a 2×2×2 mesh through Γ. Electrons that spread over more than a quarter of the atoms are the band's, and give no value. Atoms' charges and spins, lengths and harmonic wavenumbers are r²SCAN's, the last with all but the defect's own atoms held. A free energy adds the ideal gases, those atoms' modes and an O₂'s spin states, less the chosen O's three modes for each O of the film that those atoms include or replace, and no other change in the film's vibrations or edges. To see whether the glass itself had relaxed, each of r²SCAN's forms was undone and relaxed, which can miss a gain. A form one hop away wasn't, and may include one. It's the end of a hop that was recorded, and others may end lower. In, Ga and Zn count as bonded to O, F or N within 2.65, 2.35 and 2.5 Å, and to Cl within 0.35 more. Two anions are bonded within 2.1 Å, or 2.3 with Cl. A metal's count of O leaves out an added O₂. Its bond to O is broken or made if it passes that length by 0.15 Å on both sides. Coordinates are in Å from the middle of the defect's anions, or from the O that has most of a lone hole, as are a form's distances to the chosen site and to other forms. The film's change leaves out any atom that is added or taken out, with its bonds.", "film's_making": "The film is modelled by 7 cubic, periodic and stoichiometric cells of 162 atoms, with no surface and no hydrogen of their own. A learned potential cooled each from a melt, at 10 K/ps from 1,900 to 700 K, at no pressure. 5 more of this film's cells were dropped for beginning to crystallise. r²SCAN relaxed the cells to zero pressure, though a cube keeps a shear stress of about 1 GPa, and aged them: it put a vacancy (neutral, and +2) or a proton at each O, or a hydride beside each metal atom, relaxed, undid that and relaxed again, and kept any form that was over 0.04 eV lower with no O–O or metal–metal bond. A wider search can still find lower ones. A sputtered or ALD film isn't made so, and its structure may differ.", "known_errors": "At 30 sites of ten such defects in three compositions, r²SCAN's search was repeated with up to twice the starts and other random shakes. Of their 55 forms, 51 kept their energy within 0.05 eV. The other four differed by 0.3 to 0.5 eV (20 to 35% of r²SCAN's mean gap), two each way, so a search can miss a lower form. The two that fell were among the five traps beside F or Cl, so the level (+1/−1) may well be too high, there by 0.15 eV. In cells four times as large, relaxed again in r²SCAN at the lower cutoff and with no new search, 55 formation energies moved by 0.13 eV, and 39 levels by 0.12 (root mean squares; both about 9% of that gap). Those of charged added O, of two holes and of two trapped electrons moved by up to 0.5. At the same structures, 16 r²SCAN levels differed in VASP by 0.04 eV, and 47 formation energies by 0.08 (root mean squares; 3 and 6% of that gap). At 15 sites this defect's formation energy at +1 was higher there, by 0.13 eV (9%) on average, for a reason that we haven't traced. From each method's conduction edge, 27 two-electron levels of added O, and of N, F or Cl in an O's place, lay on average 0.60 eV higher in r²SCAN than in the RPA with G₀W₀'s edge, and 0.42 higher in HSE06 (20 and 14% of G₀W₀'s gap). DD-PBE0's and HISS's differed from the RPA's by 2 and 4% of it (root mean squares).", "lab_check": "No energy or level of this defect in an amorphous film was compared with a measurement, so those and their trends with composition are unchecked. In crystals, the enthalpies of making ZnCl₂, GaCl₃ and InCl₃ from their metals' oxides and Cl₂, with O₂ given off, were compared with measured ones, at 298 K and with r²SCAN's harmonic modes. HSE06's were 0.06 eV off for each Cl (a root mean square; 25% of these small enthalpies), within our bar of 0.2 eV, r²SCAN's 28%, DD-PBE0's 24% and HISS's 9%. HSE06's changes between metals were off by 12% of the measured changes, within our bar of 50%. None has dispersion, which would lower these open crystals, so errors may cancel there. HSE06's gap of amorphous InGaZnO₄ is 21% under measured ones, and DD-PBE0's and HISS's are 8 to 9% over.", "cell": {"atoms": "In36 Zn36 O90", "side_Å": 12.82, "film's_density_g/cm³": 6.32}, "site": "cell 1, site 97 (In2Zn), an O that was chosen at random, apart from its cell's others", "that_O_in_the_perfect_film": {"its_metals_(and_how_many_O_each_has)": "Zn at 1.95 Å (4 O), In at 2.05 Å (5 O), In at 2.11 Å (6 O)", "Bader_charge_e": -1.28, "electron's_potential_energy_over_the_mean_at_O_eV": 0.05, "atoms_within_3.5_Å_of_it_xyz": "O 0.00 0.00 0.00; Zn -1.51 1.07 0.60; In 0.17 -1.94 0.64; In 1.38 1.59 -0.16; O -1.99 -2.04 -0.08; O -0.67 2.82 0.10; O 0.97 1.82 -2.24; O 1.58 1.73 2.01; In -0.19 0.21 -3.12; O -1.87 1.17 -2.23; O 3.12 0.29 0.16; In -2.89 -0.63 -1.51; O -3.33 0.38 0.38; O 0.36 -3.29 -1.02; Zn -0.89 2.86 -1.75"}, "cell's_gap_eV": {"r²SCAN": 1.0, "HSE06": 2.09, "DD-PBE0": 2.76, "HISS": 2.97, "HSE06, relaxed": 2.17}, "calculated_static_permittivity_in_the_correction": 14.6, "charges": [{"charge": "+1", "starting_structures": "26", "it_is": "a chloride ion", "its_anions": [{"atom": "Cl", "its_metals_(and_how_many_O_each_has)": "Zn at 2.33 Å (4 O), In at 2.50 Å (5 O), In at 2.58 Å (5 O)", "Bader_charge_e": -0.65}], "from_the_chosen_site_Å": 0.79, "film's_change": {"furthest_move": "Zn by 1.06 Å", "move_over_0.5_Å": "1 Zn, 1 In and 2 O", "bonds_broken": "2 In–O and 2 Zn–O", "bonds_made": "2 In–O and 3 Zn–O"}, "atoms_within_3.5_Å_xyz": "Cl 0.00 0.00 0.00; Zn -1.82 1.43 -0.31; In -0.35 -2.47 -0.13; In 1.31 2.01 -0.93; O 1.54 2.02 1.26; Zn -0.13 1.73 2.48; O 2.92 0.50 -0.61; O -2.28 -1.89 -0.76; O -0.53 -2.43 1.94; O -0.72 3.06 -0.66; O -1.74 1.14 -2.49; Zn 2.93 -1.42 -0.46; O 1.80 -2.81 0.30; O -1.94 2.22 1.65", "its_own_atoms'_wavenumbers_cm⁻¹": [316, 220, 102], "formation_energy_eV": {"r²SCAN": 1.1, "HSE06": 1.27, "DD-PBE0": 1.57, "HISS": 1.6, "HSE06, relaxed": 1.32}, "of_which_the_images'_correction_in_r²SCAN_eV": 0.06, "to_add_for_a_free_energy_eV": {"against": "1 bar of Cl₂ and 0.2 bar of O₂"}}, {"charge": "−1", "starting_structures": "53, of which 37 shared their charge with a band, or had no bond to hold it and 1 trapped their charge on other atoms", "it_is": "a chloride ion, with two electrons trapped near it", "its_anions": [{"atom": "Cl", "its_metals_(and_how_many_O_each_has)": "In at 2.53 Å (4 O), Zn at 2.54 Å (4 O), In at 2.76 Å (4 O)", "Bader_charge_e": -0.66}], "trapped_electrons": {"of_the_highest_filled_level": "Zn with 3 O has 19% (and gains 0.49 e), In with 4 O has 16% (and gains 0.50 e)", "closest_of_those_metals": "Zn–In at 2.70 Å, against 3.45 in the perfect film"}, "from_the_chosen_site_Å": 1.41, "film's_change": {"furthest_move": "Zn by 3.96 Å", "move_over_0.5_Å": "6 Zn, 3 O and 3 In", "bonds_broken": "3 In–O and 8 Zn–O", "bonds_made": "3 In–O and 7 Zn–O"}, "atoms_within_3.5_Å_xyz": "Cl 0.00 0.00 0.00; In 1.83 1.42 -1.00; Zn 0.79 0.85 2.25; In 0.79 -2.55 -0.71; O -1.17 1.69 2.01; O 2.46 1.14 1.03; O -2.91 -0.34 -0.51; O 0.26 2.90 -1.07; O -1.29 -2.64 -1.08; O -2.17 -1.18 2.06; O -1.06 0.48 -3.07; Zn -2.49 -2.13 0.37; O 0.38 -3.01 1.35; In -2.17 -1.20 -2.37; In -3.04 0.66 1.52; Zn -0.77 2.28 -2.53", "its_own_atoms'_wavenumbers_cm⁻¹": [261, 196, 143], "trapped_electrons'_Kohn–Sham_level_from_the_conduction_edge_eV": {"r²SCAN": 0.1, "HSE06": -0.35, "DD-PBE0": -0.97, "HISS": -0.75, "HSE06, relaxed": -0.56}, "formation_energy_eV": {"r²SCAN": 3.67, "HSE06": 3.56, "DD-PBE0": 3.27, "HISS": 3.46, "HSE06, relaxed": 3.49}, "of_which_the_images'_correction_in_r²SCAN_eV": 0.05, "to_add_for_a_free_energy_eV": {"against": "1 bar of Cl₂ and 0.2 bar of O₂"}}], "between_the_charges'_forms_in_r²SCAN_Å": {"+1 and −1": 1.3}, "levels_from_the_conduction_edge_eV": {"(+1/−1)": {"r²SCAN": 1.29, "HSE06": 1.14, "DD-PBE0": 0.85, "HISS": 0.93, "HSE06, relaxed": 1.08}}, "stablest_of_these_charges_at_the_conduction_edge,_before_any_hop": {"r²SCAN": "+1", "HSE06": "+1", "DD-PBE0": "+1", "HISS": "+1", "HSE06, relaxed": "+1"}, "those_methods_agree_on_it": true, "formation_energy_of_this_site's_bare_vacancy,_before_any_settling_elsewhere,_by_charge_eV": {"+2": {"r²SCAN": 2.94, "HSE06": 3.0, "DD-PBE0": 3.62, "HISS": 4.0, "HSE06, relaxed": 3.1}, "0": {"r²SCAN": 3.44, "HSE06": 3.06, "DD-PBE0": 3.08, "HISS": 3.42, "HSE06, relaxed": 3.07}}, "energy_of_filling_it_from_½Cl₂,_with_electrons_at_the_conduction_edge_eV": {"from charge 0 to +1": {"r²SCAN": -2.34, "HSE06": -1.79, "DD-PBE0": -1.51, "HISS": -1.81, "HSE06, relaxed": -1.75}, "from charge +2 to +1": {"r²SCAN": -1.84, "HSE06": -1.73, "DD-PBE0": -2.05, "HISS": -2.39, "HSE06, relaxed": -1.78}}, "if_it_parts_into_that_vacancy_and_a_distant_ion": {"added_ions_compared_in_this_cell": 1, "formation_energy_of_the_lowest_at_−1_eV": {"r²SCAN": -0.4, "HSE06": -0.18, "DD-PBE0": -0.5, "HISS": -0.61, "HSE06, relaxed": -0.2}, "its_sum_with_the_neutral_vacancy's_eV": {"r²SCAN": 3.04, "HSE06": 2.88, "DD-PBE0": 2.58, "HISS": 2.8, "HSE06, relaxed": 2.86}, "that_sum_over_the_searched_form_at_−1_eV": {"r²SCAN": -0.64, "HSE06": -0.67, "DD-PBE0": -0.69, "HISS": -0.65, "HSE06, relaxed": -0.63}, "level_(+1/−1)_with_that_sum,_from_the_conduction_edge_eV": {"r²SCAN": 0.97, "HSE06": 0.8, "DD-PBE0": 0.51, "HISS": 0.6, "HSE06, relaxed": 0.77}}, "notes": ["At charge +1, the film doesn't go back once the defect is undone, but in r²SCAN stays 0.11 eV over where it began.", "At charge −1, in r²SCAN, the highest filled level lies over the conduction edge or within 0.3 eV of it, so in a larger cell the band may take its electrons.", "At charge −1, the film doesn't go back once the defect is undone, but in r²SCAN stays 0.76 eV over where it began.", "In r²SCAN, HSE06, DD-PBE0, HISS and relaxed HSE06 it's a shallow donor here, unless the ion can leave its site behind, and this form at −1 is at most metastable."], "note_on_the_runs": "A run of rough relaxations has up to four, with the time of all and the steps of the longest.", "run_times": ["rough r²SCAN relaxations of a search, in our DFT code, 38 runs (162 atoms): 118 to 2,542 s each on 4 vCPUs (AMD EPYC, Intel Xeon).", "relaxations with a learned potential, and not DFT (162 atoms): 5 s on one shared H100.", "r²SCAN relaxation and single point, in our DFT code, 4 runs (162 atoms): 150 to 1,181 s each on 8 vCPUs (AMD EPYC, Intel Xeon).", "single points in HSE06, DD-PBE0, HISS, with the search for lower states, in our DFT code, 2 runs (162 atoms): 40 to 109 s each on one H100.", "HSE06 relaxation and single point, in our DFT code, 2 runs (162 atoms): 22 to 26 s each on one H100.", "r²SCAN force constants by finite differences, in our DFT code, 3 runs (162 atoms): 220 to 761 s each on 8 vCPUs (AMD EPYC, Intel Xeon).", "the molecule Cl₂ in each method, with its modes, in our DFT code (2 atoms): 231 s on 8 vCPUs (Intel Xeon).", "the molecule O₂ in each method, in our DFT code (2 atoms): 44 s on one H200.", "rough r²SCAN relaxations of a search, in our DFT code (162 atoms): 13 s on one H200.", "r²SCAN relaxation and single point, in our DFT code (162 atoms): 11 s on one H200.", "single points in HSE06, DD-PBE0, HISS, with the search for lower states, in our DFT code (162 atoms): 38 s on one H200.", "HSE06 relaxation and single point, in our DFT code (162 atoms): 19 s on one H200.", "single points in r²SCAN, HSE06, DD-PBE0, HISS, with the search for lower states, in our DFT code (162 atoms): 113 s on one H200.", "single points in HSE06, with the search for lower states, in our DFT code (162 atoms): 45 s on one H200."]}